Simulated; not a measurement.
{"material": "amorphous SiO₂/largely crystalline HfO₂ with an oxide layer of 75% Pa and 25% Eu", "family": "dipole layers between amorphous silica and largely crystalline hafnia", "design": {"dopant": "Pa", "codopant": "Eu", "share": 25}, "added_cations_1e14_per_cm2": {"Eu": 1.81, "Pa": 5.44}, "method": "Learned potentials made this structure. NEP89 quenched the two films, and PET-MAD relaxed them, and then, with every mass set to 25 u, melted the middle of the stack at 5000 K, held it at 3200 K for 4.5 ps, cooled it to 1400 K in 9 ps and then to 100 K, and relaxed it. r²SCAN in VASP at 420 eV (PAW, Γ point, dipole correction) then relaxed it for up to 12 steps, towards 0.12 eV/Å. Atoms tagged 0 stayed where the potentials put them, and those tagged 2 moved as one body. A threshold shift is the vacuum step of a blank, which is the same stack with a layer of HfO₂, less this stack's. The learned potential is poor for open 4f shells, so it melted Y in place of Eu, and only the DFT relaxation tells the two apart. There Eu is trivalent, with its 4f electrons held in the core, so their levels are left out of the gap. Our DFT code has no PAW file of Eu, Gd or Yb with 4f in the core, so VASP calculated these cells. The undoped ones are our DFT code's.", "check_against_measurements": "This method missed its check: for six elements, differences between mean shifts were 0.32 V off, where 0.25 was allowed and predicting no change gives 0.44. That supports a large change's direction, and not its size. The other quantities are unchecked. No measured shift was compared for Eu. No measured shift was compared for Pa.", "limits": "There is no silicon channel, gate metal or fixed charge, and the layer was put at the interface by hand. The potentials have no explicit long-range electrostatics. PET-MAD's energies favour large dipoles more than r²SCAN's do, so it probably exaggerates differences between layers. The slab's free faces can set its gap. The melt's height is fixed by an assumed volume for each oxide, which the added thickness mostly repeats.", "note": "This is one small glass. Its step scatters from glass to glass by 0.6 to 1.2 V, depending on the layer, so only the mean of many is a prediction. A state's shares are of its weight inside VASP's PAW spheres, and another division would give other shares.", "zero_of_the_shifts": "The blank only adds HfO₂ to HfO₂, which should shift nothing, yet its vacuum step lies 0.26 ± 0.05 V from that of the stack with no layer, for an unknown cause. So the zero of these shifts is unsure by about that much, and those from the blank were mostly more negative than the measured ones.", "threshold_shift_of_all_cells_V": {"mean": -0.34, "standard_error": 0.055, "cells": 128, "mean_from_the_stack_with_no_layer": -0.075}, "r2SCAN": {"vacuum_step_hafnia_less_silica_eV": -1.05, "slab_gap_eV": 2.71, "highest_filled_state_shares": {"Si": 0.0, "O": 0.92, "Hf": 0.07, "Eu": 0.0, "Pa": 0.01}, "lowest_empty_state_shares": {"Si": 0.0, "O": 0.02, "Hf": 0.01, "Eu": 0.0, "Pa": 0.98}, "threshold_shift_V": -0.791, "largest_force_left_eV_per_angstrom": 0.119, "dopants": {"Eu": {"effective_coordination_number": 5.42, "oxygen_bond_angstrom": 2.334, "share_of_its_oxygens_on_Si": 0.75, "share_of_its_oxygens_on_Hf": 0.25}, "Pa": {"effective_coordination_number": 4.77, "oxygen_bond_angstrom": 2.15, "share_of_its_oxygens_on_Si": 0.26, "share_of_its_oxygens_on_Hf": 0.59}}, "Si_O_Si_bridges": 40, "oxygens_on_one_Si": 16, "O_O_bonds": 0}, "structure_from_the_learned_potentials": {"cell_angstrom": [10.5, 10.5, 30.0], "elements": "Si O O O O Si Si O O O Si O Si O O Si Si O Si Si O O O O O O O Si O O Si O O O O O O O Si O Si Si O O Si O Si O O O O Si O O O O Si O O O Si O O Si O O Si O O Si Si Si O O O O Hf O O Hf Hf O O O O O Hf O O O O O Hf O O O Hf O O O O O O Hf O O Hf Hf Hf O O O O O Hf O O Hf Hf Hf O O Hf O O Hf O O O O Hf Hf O O Hf O Hf O Hf Hf O Hf Hf O Eu Pa O O Pa O Pa O O Eu O O O O Pa Pa O O O O O O O Pa O O", "tags": "11111010010010001101010101001101001111001001101010010010000111100101101111211121121112111212112221221111212212122111111222222121212211222212222211111111111111111111111111", "positions_angstrom": [[9.848, 9.662, 17.005], [4.859, 0.064, 11.443], [8.278, 3.813, 18.312], [8.665, 8.275, 10.301], [7.848, 6.656, 13.849], [1.683, 9.349, 6.017], [9.204, 6.859, 9.711], [3.358, 4.165, 8.612], [4.925, 0.256, 5.774], [9.604, 5.818, 10.892], [9.61, 0.079, 6.201], [5.833, 0.377, 8.241], [3.722, 1.214, 11.383], [0.012, 7.313, 8.893], [5.95, 8.423, 5.445], [5.747, 9.278, 8.511], [8.365, 2.228, 10.155], [6.306, 8.646, 14.587], [7.364, 8.308, 6.289], [5.979, 3.122, 12.266], [2.105, 6.207, 7.86], [5.263, 2.671, 16.912], [8.967, 1.576, 6.023], [4.263, 8.082, 15.873], [4.511, 8.769, 7.565], [5.697, 8.7, 9.969], [7.072, 8.589, 7.872], [4.584, 9.181, 5.971], [8.618, 0.643, 10.556], [2.181, 8.476, 11.537], [1.116, 0.447, 8.322], [0.832, 4.31, 12.417], [8.209, 4.13, 6.713], [3.106, 8.949, 5.293], [6.433, 2.335, 13.67], [8.208, 4.455, 15.443], [9.659, 3.174, 10.55], [7.008, 2.668, 11.026], [8.014, 2.541, 6.945], [8.266, 6.064, 8.613], [8.737, 9.644, 11.18], [0.682, 6.831, 7.488], [0.907, 7.991, 6.41], [10.278, 9.667, 11.848], [5.706, 9.215, 11.486], [1.533, 2.036, 8.307], [4.954, 9.394, 15.205], [8.243, 2.182, 8.517], [1.329, 4.835, 9.938], [2.145, 10.183, 7.328], [6.48, 2.259, 6.537], [1.343, 9.864, 11.318], [10.131, 0.107, 7.758], [10.202, 5.732, 6.832], [2.091, 1.29, 19.181], [7.892, 6.78, 6.12], [8.597, 5.654, 7.064], [3.987, 2.076, 7.347], [8.492, 9.428, 5.881], [0.012, 2.715, 15.072], [0.101, 4.499, 10.974], [3.406, 6.471, 10.274], [5.802, 4.68, 12.497], [5.31, 1.259, 6.978], [0.48, 10.253, 5.323], [3.538, 1.816, 9.901], [3.064, 2.584, 8.545], [1.218, 10.249, 9.761], [4.8, 7.98, 12.144], [2.675, 5.5, 9.18], [3.283, 7.286, 11.715], [8.726, 5.297, 14.141], [7.066, 0.115, 21.062], [6.538, 9.302, 18.355], [1.958, 9.288, 22.893], [1.269, 8.004, 20.664], [6.828, 0.715, 17.544], [3.91, 5.309, 17.861], [8.956, 9.288, 22.891], [8.29, 8.519, 14.948], [1.642, 2.327, 20.788], [3.708, 8.962, 24.705], [4.293, 7.718, 19.435], [5.456, 3.94, 19.538], [1.541, 6.668, 18.494], [1.954, 1.315, 22.691], [1.811, 6.056, 20.433], [0.157, 5.166, 21.106], [3.677, 5.51, 21.05], [5.457, 4.036, 22.891], [3.151, 3.671, 14.515], [8.958, 4.04, 22.895], [0.025, 6.709, 17.102], [6.773, 7.82, 20.423], [3.707, 1.269, 24.646], [0.206, 6.521, 24.656], [3.709, 10.401, 23.175], [3.764, 10.084, 20.965], [7.208, 6.52, 24.651], [1.958, 4.04, 22.89], [0.301, 0.349, 20.992], [9.265, 6.219, 18.996], [3.663, 2.543, 20.84], [5.548, 9.397, 20.102], [0.21, 3.71, 24.705], [0.072, 4.678, 17.022], [5.457, 7.816, 24.281], [0.206, 10.403, 23.176], [5.507, 6.106, 20.28], [7.206, 3.71, 24.707], [5.596, 5.308, 15.645], [0.206, 8.964, 24.704], [8.955, 1.316, 22.695], [10.175, 2.765, 20.056], [5.668, 2.228, 20.759], [8.355, 7.128, 16.617], [4.088, 10.301, 14.193], [8.868, 1.184, 20.538], [8.881, 4.537, 20.174], [8.956, 7.816, 24.282], [8.958, 6.567, 22.697], [3.709, 6.52, 24.653], [5.457, 2.564, 24.281], [5.455, 1.315, 22.695], [0.207, 1.27, 24.648], [7.889, 7.679, 18.596], [7.205, 8.961, 24.706], [5.49, 1.035, 19.169], [5.455, 6.563, 22.698], [1.89, 6.441, 16.002], [8.957, 2.565, 24.28], [1.956, 7.817, 24.285], [5.486, 0.119, 16.154], [2.129, 2.792, 16.945], [0.208, 5.155, 23.182], [5.458, 9.286, 22.889], [3.708, 5.154, 23.18], [7.208, 1.269, 24.652], [3.29, 7.214, 17.41], [7.208, 5.152, 23.179], [1.956, 6.567, 22.7], [1.957, 2.565, 24.277], [7.208, 10.403, 23.178], [3.707, 3.711, 24.705], [4.517, 1.85, 14.839], [0.007, 2.679, 17.28], [8.728, 4.033, 13.121], [7.258, 9.426, 11.982], [6.741, 4.476, 17.047], [10.206, 5.899, 14.525], [3.603, 3.307, 18.391], [10.313, 8.579, 15.837], [3.104, 6.342, 13.01], [5.504, 6.378, 13.803], [1.928, 4.039, 19.556], [8.254, 9.806, 16.587], [7.235, 5.287, 21.067], [4.42, 2.419, 12.242], [1.644, 4.904, 14.352], [1.889, 9.622, 19.706], [8.508, 0.879, 18.668], [6.485, 6.218, 18.43], [8.691, 0.003, 14.118], [7.632, 2.772, 20.754], [0.168, 0.539, 17.067], [2.546, 9.098, 17.869], [7.917, 1.994, 16.254], [8.625, 2.089, 14.245], [9.903, 8.714, 18.345], [2.289, 0.589, 11.915]]}, "structure_after_r2SCAN": {"cell_angstrom": [10.5, 10.5, 30.0], "elements": "Si O O O O Si Si O O O Si O Si O O Si Si O Si Si O O O O O O O Si O O Si O O O O O O O Si O Si Si O O Si O Si O O O O Si O O O O Si O O O Si O O Si O O Si O O Si Si Si O O O O Hf O O Hf Hf O O O O O Hf O O O O O Hf O O O Hf O O O O O O Hf O O Hf Hf Hf O O O O O Hf O O Hf Hf Hf O O Hf O O Hf O O O O Hf Hf O O Hf O Hf O Hf Hf O Hf Hf O Eu Pa O O Pa O Pa O O Eu O O O O Pa Pa O O O O O O O Pa O O", "tags": "11111010010010001101010101001101001111001001101010010010000111100101101111211121121112111212112221221111212212122111111222222121212211222212222211111111111111111111111111", "positions_angstrom": [[9.874, 9.716, 16.854], [4.87, 0.069, 11.368], [8.397, 3.857, 18.189], [8.666, 8.282, 10.304], [7.916, 6.736, 13.717], [1.683, 9.349, 6.017], [9.197, 6.868, 9.708], [3.358, 4.165, 8.612], [4.925, 0.256, 5.774], [9.601, 5.827, 10.888], [9.61, 0.079, 6.201], [5.833, 0.377, 8.241], [3.732, 1.209, 11.366], [0.012, 7.313, 8.893], [5.95, 8.423, 5.445], [5.747, 9.278, 8.511], [8.389, 2.229, 10.138], [6.352, 8.703, 14.515], [7.364, 8.308, 6.289], [6.009, 3.136, 12.204], [2.105, 6.207, 7.86], [5.309, 2.723, 16.836], [8.967, 1.576, 6.023], [4.294, 8.068, 15.73], [4.511, 8.769, 7.565], [5.705, 8.681, 9.958], [7.072, 8.589, 7.872], [4.584, 9.181, 5.971], [8.636, 0.657, 10.571], [2.174, 8.474, 11.51], [1.116, 0.447, 8.322], [0.846, 4.346, 12.386], [8.209, 4.13, 6.713], [3.106, 8.949, 5.293], [6.496, 2.366, 13.604], [8.161, 4.515, 15.291], [9.689, 3.169, 10.514], [7.028, 2.683, 10.973], [8.014, 2.541, 6.945], [8.266, 6.064, 8.613], [8.743, 9.653, 11.186], [0.682, 6.831, 7.488], [0.907, 7.991, 6.41], [10.293, 9.651, 11.831], [5.702, 9.215, 11.467], [1.533, 2.036, 8.307], [4.978, 9.412, 15.113], [8.243, 2.182, 8.517], [1.315, 4.843, 9.91], [2.145, 10.183, 7.328], [6.48, 2.259, 6.537], [1.351, 9.867, 11.312], [10.131, 0.107, 7.758], [10.202, 5.732, 6.832], [1.964, 1.427, 19.036], [7.892, 6.78, 6.12], [8.597, 5.654, 7.064], [3.987, 2.076, 7.347], [8.492, 9.428, 5.881], [-0.032, 2.746, 15.091], [0.095, 4.506, 10.951], [3.413, 6.469, 10.266], [5.831, 4.692, 12.432], [5.31, 1.259, 6.978], [0.48, 10.253, 5.323], [3.532, 1.825, 9.899], [3.064, 2.584, 8.545], [1.228, 10.258, 9.758], [4.774, 8.001, 12.119], [2.675, 5.5, 9.18], [3.276, 7.295, 11.694], [8.758, 5.366, 14.031], [7.068, 0.196, 20.872], [6.621, 9.382, 18.249], [1.933, 9.355, 22.681], [1.301, 8.082, 20.455], [6.853, 0.76, 17.418], [3.922, 5.419, 17.894], [8.932, 9.355, 22.68], [8.338, 8.629, 14.78], [1.63, 2.476, 20.651], [3.684, 9.028, 24.494], [4.332, 7.804, 19.212], [5.531, 3.972, 19.321], [1.525, 6.74, 18.316], [1.929, 1.382, 22.48], [1.799, 6.141, 20.245], [0.163, 5.236, 20.917], [3.662, 5.577, 20.845], [5.432, 4.103, 22.68], [3.186, 3.726, 14.402], [8.933, 4.106, 22.683], [0.001, 6.72, 16.938], [6.736, 7.864, 20.248], [3.682, 1.336, 24.434], [0.182, 6.588, 24.444], [3.684, 10.467, 22.963], [3.714, 10.151, 20.742], [7.183, 6.586, 24.439], [1.934, 4.106, 22.678], [0.238, 0.377, 20.808], [9.277, 6.285, 18.854], [3.67, 2.655, 20.576], [5.524, 9.438, 19.935], [0.185, 3.777, 24.493], [0.112, 4.704, 16.925], [5.432, 7.882, 24.07], [0.182, 10.469, 22.964], [5.484, 6.154, 20.034], [7.181, 3.777, 24.495], [5.558, 5.29, 15.629], [0.182, 9.03, 24.493], [8.93, 1.383, 22.483], [10.167, 2.841, 19.937], [5.705, 2.286, 20.59], [8.4, 7.206, 16.495], [4.133, 10.313, 14.085], [8.853, 1.252, 20.373], [8.874, 4.619, 20.045], [8.932, 7.883, 24.07], [8.934, 6.634, 22.486], [3.684, 6.586, 24.442], [5.432, 2.631, 24.069], [5.43, 1.382, 22.483], [0.182, 1.336, 24.436], [7.903, 7.73, 18.453], [7.181, 9.028, 24.494], [5.51, 1.097, 19.019], [5.43, 6.63, 22.486], [1.926, 6.484, 15.866], [8.933, 2.631, 24.069], [1.932, 7.884, 24.073], [5.466, 0.116, 16.11], [2.175, 2.88, 16.828], [0.183, 5.221, 22.97], [5.434, 9.353, 22.678], [3.684, 5.22, 22.968], [7.183, 1.335, 24.44], [3.287, 7.28, 17.293], [7.183, 5.218, 22.968], [1.931, 6.634, 22.489], [1.933, 2.631, 24.066], [7.184, 10.469, 22.966], [3.682, 3.777, 24.493], [4.502, 1.906, 14.774], [0.062, 2.709, 17.307], [8.787, 4.091, 13.014], [7.252, 9.424, 11.967], [6.785, 4.471, 16.966], [10.226, 5.943, 14.51], [3.624, 3.377, 18.293], [10.331, 8.638, 15.683], [3.079, 6.344, 12.983], [5.517, 6.403, 13.79], [1.881, 4.106, 19.371], [8.284, 9.892, 16.427], [7.202, 5.348, 20.868], [4.465, 2.409, 12.21], [1.664, 4.948, 14.299], [1.796, 9.735, 19.496], [8.568, 1.003, 18.485], [6.528, 6.262, 18.241], [8.719, 0.054, 13.967], [7.632, 2.84, 20.598], [0.22, 0.581, 16.945], [2.551, 9.157, 17.698], [7.883, 2.078, 16.133], [8.652, 2.179, 14.189], [9.924, 8.797, 18.212], [2.301, 0.594, 11.914]]}, "run_times": ["melt and quench of 2 cells with the learned potential PET-MAD, 64 runs (170 atoms): 2,748 to 5,863 s each on 4 vCPUs (AMD EPYC, Intel Xeon).", "r²SCAN relaxation in VASP, 128 runs (170 atoms): 1,240 to 6,112 s each on 16 vCPUs (AMD EPYC, Intel Xeon).", "HSE06 single point in VASP, 4 runs (170 atoms): 1,778 to 3,280 s each on 16 vCPUs (AMD EPYC)."]}